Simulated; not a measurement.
{"formula": "C16H11ClO2", "space_group": "P-1", "property": "spin–orbit splittings at the band edges", "method": {"name": "r²SCAN with spin–orbit coupling", "program": "dft", "known_error": "In our tests on 11 semiconductors with no atom heavier than tellurium, r²SCAN's split-off energies were typically 5% under the measured ones (in Carrier and Wei, arXiv:cond-mat/0403409), while its gaps are usually too narrow, and its spin splittings have had only one test against measurement (Sakano et al., arXiv:1205.3005)."}, "notes": ["The bands, and so the gap, were made self-consistent with spin–orbit coupling, with no atom moved.", "The crystal has an inversion, which with time reversal keeps every level twofold, so no band's spins are split.", "Coordinates of k are in the reciprocal axes of the conventional cell.", "The remaining notes are on the crystal's structure and ground state.", "In a crystal of molecules, the gap in r²SCAN+rVV10 was typically 35 to 45% narrower than by G₀W₀ in our tests."], "structure": {"cell": {"a": 7.073, "b": 7.921, "c": 10.58, "alpha": 85.27, "beta": 81.97, "gamma": 89.75}, "sites": [["C", "2i", 0.0084, 0.331, 0.4412], ["C", "2i", 0.0187, 0.1271, 0.6291], ["C", "2i", 0.0708, 0.9868, 0.2754], ["C", "2i", 0.0872, 0.7863, 0.4575], ["C", "2i", 0.1943, 0.6086, 0.1121], ["C", "2i", 0.2054, 0.4413, 0.0824], ["C", "2i", 0.2422, 0.7379, 0.0162], ["C", "2i", 0.2655, 0.4049, 0.9569], ["C", "2i", 0.2677, 0.0152, 0.2663], ["C", "2i", 0.2859, 0.813, 0.448], ["C", "2i", 0.2974, 0.6081, 0.627], ["C", "2i", 0.3013, 0.6989, 0.8915], ["C", "2i", 0.3153, 0.5317, 0.8586], ["C", "2i", 0.3738, 0.9299, 0.351], ["C", "2i", 0.3843, 0.4953, 0.7221], ["C", "2i", 0.3899, 0.7185, 0.5362], ["H", "2i", -0.0101, 0.053, 0.207], ["H", "2i", 0.1709, 0.1514, 0.6194], ["H", "2i", 0.1464, 0.6362, 0.21], ["H", "2i", 0.1658, 0.3402, 0.1564], ["H", "2i", 0.2332, 0.8687, 0.0388], ["H", "2i", 0.3381, 0.7997, 0.8161], ["H", "2i", 0.338, 0.1038, 0.1909], ["H", "2i", 0.3498, 0.3641, 0.7088], ["H", "2i", 0.4566, 0.2693, 0.4697], ["H", "2i", 0.4604, 0.4907, 0.2986], ["H", "2i", 0.5263, 0.9522, 0.3431], ["O", "2i", 0.1036, 0.5875, 0.6406], ["O", "2i", 0.1779, 0.3646, 0.4213], ["Cl", "2i", 0.2759, 0.1918, 0.925]], "relaxed_in": "r²SCAN+rVV10", "starting_structure": "a measured one from the Crystallography Open Database"}, "values": {"r²SCAN_gap_without_the_coupling_eV": 2.9, "r²SCAN_gap_with_the_coupling_eV": 2.9, "valence_top_at": "near k = (−0.08, 0.42, 0.08)", "conduction_bottom_at": "zone-boundary point k = (0.5, 0, 0)", "valence_spin_splitting_meV": 0, "valence_spin_splitting_coefficient_α_eV_Å": 0, "conduction_spin_splitting_meV": 0, "conduction_spin_splitting_coefficient_α_eV_Å": 0}, "ground_state": {"method": "r²SCAN+rVV10", "program": "dft", "energy_above_hull_meV_per_atom": 205, "magnetic_order": "none"}, "notes_on_the_results": {"notes": ["Without the coupling, neither edge is a threefold level that lies clear of the other bands, so no split-off energy is given.", "The remaining notes are on the crystal's structure and ground state.", "Its volume ends 7% smaller than in the measured structure from which it began. The calculation leaves out thermal and zero-point expansion."]}, "run_times": {"this_property": ["r²SCAN single point, 2 runs (60 atoms): 9 s (18 k-points) and 29 s (72 k-points) on 16 vCPUs (Intel Xeon).", "r²SCAN single point with band energies, 2 runs (60 atoms, 18 k-points): 16 s (bands at 31 k-points) and 17 s (bands at 81 k-points) on 16 vCPUs.", "r²SCAN+SOC single point with band energies (60 atoms, 18 k-points, with a search for the band edges over many further k-points): 37 s on 16 vCPUs (Intel Xeon).", "Together these used 29 vCPU-minutes."]}}